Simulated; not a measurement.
{"formula": "Sr5PtAu", "space_group": "P2_1/m", "property": "electric field gradients and quadrupole couplings", "method": {"name": "r²SCAN", "program": "dft", "known_error": "These runs use's own PAW data, which differ from the ground state's."}, "notes": ["The gradients are for atoms at rest. Vzz is the tensor's principal value of largest size. A coupling is the size of eQVzz/h, for the isotope's tabulated quadrupole moment Q (Stone, IAEA, INDC(NDS)-0833, 2021). A site's number counts its element's sites in the structure's order.", "Spin–orbit coupling is left out, which can move the gradients at and beside Pt and Au. In our tests it moved some heavy elements' by next to nothing, and Bi's in Bi₂Se₃ by over half.", "We haven't compared a gradient at Pt with measurement, so the known error doesn't cover it."], "caution": "Some of these results are doubtful; see the notes after them.", "values": {"sites": {"Sr1": {"Vzz_1e21_V_per_m2": -1.68, "asymmetry": 0.26, "isotope": "87Sr", "quadrupole_coupling_size_MHz": 12.4, "highest_NQR_line_MHz": 2.06}, "Sr2": {"Vzz_1e21_V_per_m2": 5.34, "asymmetry": 0.15, "isotope": "87Sr", "quadrupole_coupling_size_MHz": 39.4, "highest_NQR_line_MHz": 6.55}, "Sr3": {"Vzz_1e21_V_per_m2": -2.18, "asymmetry": 0.17, "isotope": "87Sr", "quadrupole_coupling_size_MHz": 16.1, "highest_NQR_line_MHz": 2.68}, "Sr4": {"Vzz_1e21_V_per_m2": 3.88, "asymmetry": 0.29, "isotope": "87Sr", "quadrupole_coupling_size_MHz": 28.6, "highest_NQR_line_MHz": 4.74}, "Sr5": {"Vzz_1e21_V_per_m2": 2.8, "asymmetry": 0.0, "isotope": "87Sr", "quadrupole_coupling_size_MHz": 20.6, "highest_NQR_line_MHz": 3.44}, "Pt": {"Vzz_1e21_V_per_m2": 4.9, "asymmetry": 0.88}, "Au": {"Vzz_1e21_V_per_m2": -10.2, "asymmetry": 0.0, "Vzz_axis": "at 78° to its shortest bond (to Sr)", "isotope": "197Au", "quadrupole_coupling_size_MHz": 135, "highest_NQR_line_MHz": 67.5}}}, "structure": {"cell": {"a": 8.583, "b": 4.531, "c": 14.069, "beta": 92.39}, "sites": [["Sr", "2e", 0.0661, 0.25, 0.1704], ["Sr", "2e", 0.3451, 0.25, 0.7798], ["Sr", "2e", 0.3568, 0.25, 0.3695], ["Sr", "2e", 0.671, 0.25, 0.9803], ["Sr", "2e", 0.8578, 0.25, 0.4291], ["Pt", "2e", 0.4396, 0.25, 0.1512], ["Au", "2e", 0.9372, 0.25, 0.6606]], "relaxed_in": "r²SCAN", "starting_structure": "a calculated one from the Alexandria database"}, "ground_state": {"method": "r²SCAN", "program": "dft", "energy_above_hull_meV_per_atom": 48, "magnetic_order": "none"}, "notes_on_the_results": {"notes": ["By Löwdin's projections in the DFT code, Au's d orbitals hold 9.69 electrons, and dxy + dx²−y² − (dxz + dyz)/2 − dz² is −0.01, with z along the axis of Vzz. These counts move charge from anions to cations, so they compare only between sites with like neighbours, and to about 0.03 electron. A positive imbalance makes Vzz more positive, but uneven p orbitals, which aren't counted, often outweigh it.", "The gradient at Pt is what is left of large parts that cancel.", "The gradient at Au is less sure than the known error says. Those of linear gold(I) were 11 to 38% too small, and those of square-planar gold(III) up to 1.9 mm/s off, most of all where the measured one is near zero.", "At Sr1, Sr2, Sr3, Sr4, Sr5 and Pt, a coarser mesh of k-points may change the gradient by up to a quarter, or by 0.04 × 10²¹ V/m² where it is small.", "Where the asymmetry is near 1, Vzz's sign and axis say little."]}, "run_times": {"this_property": ["r²SCAN single point with electric field gradients (14 atoms, 336 k-points): 63 s on 16 vCPUs (Intel Xeon).", "r²SCAN single point with electric field gradients on a coarser k-mesh as a check (14 atoms, 162 k-points): 2.0 min on 4 vCPUs (Intel Xeon).", "r²SCAN single point (14 atoms, 162 k-points): 20 s on 16 vCPUs (AMD EPYC).", "Together these used 30 vCPU-minutes."]}}